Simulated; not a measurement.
{"formula": "TiS2", "space_group": "P-3m1", "property": "doping limits", "method": {"name": "r²SCAN+rVV10 supercells of the charged native defects, at one k-point, corrected for their size, and set against HSE06's band edges", "program": "VASP 6.6.1, with our DFT code for the band edges and the permittivity, and pydefect 0.10.1 for the correction", "known_error": "Where two crystals' limits differed by 0.75 eV or more, the one with the lower value had reached the higher measured carrier density in 26 of 26 p-type pairs, mostly against three oxides, and 36 of 47 n-type ones, and in wide gaps the limits can be too hopeful by 0.7 eV or more."}, "notes": ["The limits are from vacancies of Ti and S; interstitial Ti and S; the antisites S on Ti and Ti on S. Net charges are in brackets, with any spin. With its electrons paired, each is taken at its usual charges, or, if it has none, at growing charges of both signs, up to one that is too great for it, and beyond 4 only as far as its ions' full charges lead. Unpaired electrons are tried where one of those states has a level for them. A listed state needn't be the defect's stable one anywhere in the gap, and at a high charge may include carriers that the host traps beside it. The supercell has 54 atoms, and its images lie 10.2 Å apart. There, at one mean-value k-point, away from Γ, VASP relaxed 36 defect structures with PBEsol, and then, with r²SCAN+rVV10, each defect's best at each charge that it held. A relaxation stops, often at its first step in the second functional, once it is predicted to gain under 4 meV more in the first or 8 meV in the second, and that gain is counted. One that runs out of steps may have up to 50 meV left. The size correction (after Kumagai and Oba) uses a static permittivity of 9 to 163 by axis.", "A limit is the Fermi level at which the first of these native defects costs nothing, and says nothing of whether a dopant dissolves or is shallow."], "caution": "The crystal's structure or ground state is in some doubt; see the notes after the results.", "structure": {"cell": {"a": 3.411, "c": 5.74}, "sites": [["Ti", "1a", 0, 0, 0], ["S", "2d", "1/3", "2/3", 0.2448]], "relaxed_in": "r²SCAN+rVV10", "starting_structure": "a measured one from the Crystallography Open Database"}, "values": {"host_band_gap_eV": 0.62, "p_type_limit_above_valence_band_eV": 0.43, "n_type_limit_below_conduction_band_eV": -0.77, "growth_for_these_limits": "the best for each doping"}, "ground_state": {"method": "r²SCAN+rVV10", "program": "our DFT code", "energy_above_hull_meV_per_atom": 0, "magnetic_order": "none"}, "notes_on_the_results": {"notes": ["Aligned by the mean electrostatic potential, HSE06's valence-band top lies 0.19 eV below r²SCAN+rVV10's, and its conduction-band bottom 0.31 eV above r²SCAN+rVV10's, whose gap is 0.12 eV with the supercell's settings. The chemical potentials are bounded by the crystal's competing phases, calculated in our DFT code with r²SCAN+rVV10 at 0 K. Any lower form of its own formula is ignored.", "p-type limit: 0.43 eV, counted from the valence-band top into the gap. With the Fermi level there, interstitial Ti (4+) costs nothing. This is in the growth that favours p-type doping most, with chemical potentials, counted from the elements at 0 K, of −4.35 eV for Ti and −0.10 eV for S, in equilibrium with solid TiS₃ from the Materials Project.", "In that growth, with the Fermi level at the valence-band top, the formation energies, in the order in which the donors would pin it, are −1.71 eV for interstitial Ti (4+), −0.52 eV for interstitial Ti (3+, spin 1/2), −0.48 eV for Ti on S (6+) and 1.89 eV for the S vacancy (+, spin 1/2). Interstitial Ti (4+) has 6 S at 2.42 Å.", "n-type limit: −0.77 eV, counted from the conduction-band bottom into the gap, and so inside the band. Only with the Fermi level there would the Ti vacancy (4−) cost nothing. This is in the growth that favours n-type doping most, with chemical potentials, counted from the elements at 0 K, of −3.11 eV for Ti and −0.72 eV for S, in equilibrium with solid Ti₁₃S₂₄ from the Materials Project.", "In that growth, with the Fermi level at the conduction-band bottom, the formation energies, in the order in which the acceptors would pin it, are 3.07 eV for the Ti vacancy (4−), 3.93 eV for the Ti vacancy (2−) and 4.55 eV for the Ti vacancy (−, spin 3/2). Around the Ti vacancy (4−), its 6 nearest S (at first 2.42 Å away) move about 0.05 Å outwards.", "The S vacancy (2+), S on Ti (2+) and S on Ti (+) are left out, since each doesn't hold that charge here, and takes electrons from the valence band or from distant atoms. Ti on S (2+), Ti on S (4+), the S vacancy (2−), the S vacancy (−), the Ti vacancy (3−), interstitial S (2−), interstitial S (−), S on Ti (2−), S on Ti (−), Ti on S (2−) and Ti on S (−) are left out, since each doesn't hold that charge here, and gives electrons to the conduction band or to distant atoms. Whether a defect holds a charge was tested only in PBEsol or r²SCAN, so a state that is left out might be held with the Fermi level between r²SCAN's band edge and HSE06's. The n-type limit lies beyond r²SCAN's own band edge, so such a state could pin the Fermi level sooner. A hole or an electron in a wide orbital that is made of a band's own states is taken to move with that band's edge from r²SCAN to HSE06. The formation energies above include that change, which is 0.31 eV for the S vacancy (+, spin 1/2), 0.31 eV for interstitial Ti (3+, spin 1/2) and 0.62 eV for the Ti vacancy (4−). Far inside a band, a charge state that wasn't calculated can form first. So may one that the defect doesn't hold at the band's edge. Such a limit can therefore be too hopeful, by up to about 1 eV.", "The remaining notes are on the crystal's structure and ground state.", "In r²SCAN+rVV10, a gap as narrow as this crystal's is often half the real one, or less."]}, "run_times": {"this_property": ["Our DFT code, r²SCAN single point, 2 runs (3 atoms): 4 s (196 k-points) and 5 s (847 k-points) on 4 vCPUs (AMD EPYC).", "Our DFT code, r²SCAN single point with band energies, 4 runs (3 atoms): from 4 s (450 k-points, bands at 6 k-points) to 6 s (450 k-points, bands at 232 k-points) on 4 vCPUs (AMD EPYC), summing to 20 s.", "Our DFT code, HSE06 single point with band energies (3 atoms, 288 k-points, bands at 3 k-points): 19 s on 16 vCPUs (AMD EPYC).", "Our DFT code, HSE06 single point (3 atoms, 288 k-points): 8 s on 16 vCPUs (AMD EPYC).", "Our DFT code, r²SCAN DFPT Γ-point phonons, permittivity and Born charges with their ground state (3 atoms, 847 k-points, 1,372-point k-mesh for the density and further k-points of its own for the field's response): 27 s on 16 vCPUs (AMD EPYC).", "pydefect, finite-size charge corrections, 45 runs: 2 to 4 s each on 4 vCPUs, summing to 2.3 min.", "Its runs, timed or not, include those on the perfect crystal, and any on an element, but not those behind its hull of competing phases."]}}